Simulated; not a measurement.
{"formula": "NaLaIn2Cl6", "space_group": "R3", "property": "band gap", "method": {"name": "HSE06, without phonons or spin–orbit coupling, but for the values that name the coupling", "program": "dft"}, "notes": ["HSE06's band edges were sought on its k-mesh, at points where the ground state's bands lie at or near their edges, and where its own levels pointed to a narrower gap. So a place that symmetry doesn't fix is usually taken from those bands, and is only rough.", "Coordinates of k are in the reciprocal axes of the conventional cell."], "structure": {"cell": {"a": 7.648, "c": 17.979}, "sites": [["Na", "3a", 0, 0, 0], ["La", "3a", 0, 0, 0.4968], ["In", "3a", 0, 0, 0.2689], ["In", "3a", 0, 0, 0.7734], ["Cl", "9b", 0.0894, 0.7301, 0.0641], ["Cl", "9b", 0.0936, 0.3568, 0.568]], "relaxed_in": "r²SCAN+rVV10", "starting_structure": "a calculated one from the Alexandria database"}, "values": {"band_gap_eV": 4.38, "gap_type": "indirect, but nearly direct", "valence_top_at": "near k = (0, 0, 1.33)", "conduction_bottom_at": "zone-boundary point k = (0, 0, 1.5)", "least_direct_gap_eV": 4.4, "least_direct_gap_at": "zone-boundary point k = (0, 0, 1.5)", "band_gap_with_spin_orbit_eV": 4.32}, "ground_state": {"method": "r²SCAN+rVV10", "program": "dft", "energy_above_hull_meV_per_atom": 74, "band_gap_eV": 3.79, "magnetic_order": "none"}, "notes_on_the_results": {"notes": ["At their nearest, the two edges' k-points lie 0.06 Å⁻¹ apart.", "The gap with spin–orbit coupling is HSE06's, less the 0.06 eV that the coupling takes from the gap in r²SCAN on this structure."], "on_the_method": {"known_error": "In our tests on ten ionic halides to which it gave 4 to 6 eV, HSE06 was 1.1 to 2.6 eV narrower than the measured band gap."}}, "run_times": {"this_property": ["HSE06 single point with band energies (10 atoms, 3×3×3 k-mesh, bands at 6 k-points): 35 s on 16 vCPUs (Intel Xeon).", "r²SCAN single point, 2 runs (10 atoms): 10 s (3×3×3 k-mesh) and 21 s (5×5×5 k-mesh) on 4 vCPUs (Intel Xeon).", "r²SCAN single point with band energies, 3 runs (10 atoms, 3×3×3 k-mesh): from 14 s (bands at 7 k-points) to 29 s (bands at 42 k-points) on 4 vCPUs (Intel Xeon), summing to 69 s.", "r²SCAN+SOC single point with band energies (10 atoms, 3×3×3 k-mesh, with a search for the band edges over many further k-points): 28 s on 16 vCPUs (Intel Xeon).", "Together these used 23 vCPU-minutes.", "Of these, the runs added for a study of the band edges with spin–orbit coupling (methods run: r²SCAN, r²SCAN+SOC) used 14 vCPU-minutes.", "A calculation may also rest on runs that weren't added for it."]}}